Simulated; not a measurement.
{"material": "amorphous Si₅₈Li₂₈Al₁₄ oxide", "family": "silicate glasses and oxynitrides", "design": {"base": "Si", "second": "Al", "second_percent": 14, "third": "Li", "third_percent": 28, "fourth": null, "fourth_percent": 0, "nitrogen": 0}, "nominal_atomic_percent": {"Al": 5.58, "Li": 11.16, "O": 60.16, "Si": 23.11}, "method": "One cell of this glass, which learned potentials quenched from the melt and DFT then relaxed. One cell's values scatter about the glass's. Springs kept the hot anions from pairing. So fast a quench leaves more disorder than a real glass has, and the composition may really crystallise or unmix. VASP then calculated the cells in r²SCAN+rVV10 at one k-point, without spin. A cell counts as relaxed if no force is over 0.15 eV/Å. A learned potential proposes how the ions follow a strain or a field, and directions in which it slides are pinned. That can leave one cell's modulus a fifth too high. The moduli are Voigt's averages, an upper bound. Neighbours are counted within 1.32 times the cation's usual distance to its three nearest anions, and their means are over the cations. The mean bond length averages each kind of bond's median. The formation energy is from the elements' crystals and molecules, whose runs had their own cutoff and k-meshes, with no correction. The electrons' responses are plain r²SCAN's. The spectrum is of independent electrons on a finer mesh, with the empty bands raised by HSE06's shift. Tauc's line is fitted where α is 30,000 to 200,000 per cm, and no gap is given where it ends well below the cells' lowest transitions. The index is at 633 nm, from ε∞ in a finite field, with that spectrum's dispersion.", "check_against_measurements": {"summary": "Against measurements on dense films and bulk glasses of oxides and oxynitrides, this method's mean error, and its root-mean-square error in a change, were: density 1% low and 5% (45 cases); Young's modulus 18% low and 21% (29 cases); index 1% high and 3% (34 cases); dielectric constant κ 3% low and 37% (76 cases); Tauc gap 13% low and 23% (31 cases, and 1 with no value). Over amorphous materials of all sorts, they were 1% high and 2% for 50 bond lengths, and 1% high and 13% for 53 coordination numbers. No formation energy or thermal conductivity was compared.", "properties": {"density": {"bar": "met", "least_change_taken_as_resolved": "12%"}, "Young's modulus": {"bar": "missed, with an error in a change of 21% (23% among films), against a bar of 11% and 64% for predicting no change", "least_change_taken_as_resolved": "26%"}, "refractive index": {"bar": "missed, with an error in a change of 4.1% among films, against a bar of 3.5% and 19% for predicting no change", "least_change_taken_as_resolved": "7%"}, "dielectric constant κ": {"bar": "missed, with an error in a change of 37% (45% among films), against a bar of 15% and 90% for predicting no change", "least_change_taken_as_resolved": "57%"}, "Tauc gap": {"bar": "missed, with an error in a change of 23%, against a bar of 9% and 39% for predicting no change", "least_change_taken_as_resolved": "26%"}, "mean bond length": {"bar": "missed, with an error in a change of 2.7% among films, against a bar of 2% and 22% for predicting no change", "least_change_taken_as_resolved": "4%"}, "mean coordination number": {"bar": "missed, with an error in a change of 13% (15% among films), against a bar of 10% and 69% for predicting no change", "least_change_taken_as_resolved": "17%"}}}, "atoms_in_the_cell": {"Al": 6, "Li": 10, "O": 60, "Si": 23}, "density_g_per_cm3": 2.326, "youngs_modulus_gpa": 68.841, "mean_coordination": 3.923, "mean_bond_length_angstrom": 1.741, "formation_energy_ev_per_atom": -2.895, "static_dielectric_constant": 5.312, "refractive_index": 1.514, "tauc_gap_ev": 6.21, "bulk_modulus_gpa": 41.803, "shear_modulus_gpa": 28.086, "electronic_dielectric_constant": 2.264, "hse06_gap_between_levels_at_gamma_ev": 5.565, "failures": [], "structure_from_the_learned_potential": {"cubic_cell_side_angstrom": 10.968, "positions_angstrom": {"Al": [[5.476, 5.541, 2.182], [4.267, 8.53, 7.824], [1.169, 3.531, 1.318], [0.655, 4.103, 7.029], [0.259, 10.089, 0.698], [5.542, 0.481, 8.061]], "Li": [[7.006, 9.798, 10.66], [1.785, 4.951, 4.225], [1.22, 6.621, 7.417], [1.75, 10.709, 5.882], [5.341, 6.626, 5.085], [3.929, 10.338, 3.932], [2.958, 0.735, 8.317], [10.685, 7.031, 1.852], [4.729, 5.993, 10.677], [1.803, 8.891, 2.945]], "O": [[7.253, 3.581, 6.218], [1.565, 7.358, 2.074], [7.57, 8.66, 3.473], [10.923, 2.792, 7.882], [2.622, 1.298, 6.661], [5.135, 9.57, 2.851], [10.447, 3.856, 1.655], [8.62, 0.11, 3.354], [4.062, 6.381, 1.624], [0.581, 9.855, 7.51], [1.7, 1.999, 1.884], [8.38, 7.024, 7.449], [2.302, 6.084, 10.737], [1.694, 4.976, 8.256], [6.352, 6.356, 3.505], [8.781, 9.792, 7.177], [8.658, 6.993, 10.51], [8.485, 3.396, 8.628], [10.44, 10.562, 5.295], [9.802, 0.086, 0.912], [8.686, 6.554, 4.83], [2.424, 9.179, 4.724], [6.208, 3.27, 9.951], [2.492, 8.242, 8.303], [8.381, 4.306, 0.091], [8.707, 1.61, 5.449], [10.679, 1.522, 3.55], [10.402, 8.004, 6.12], [3.703, 2.545, 4.395], [5.163, 3.884, 2.527], [5.771, 7.76, 8.457], [6.235, 5.998, 6.617], [1.198, 9.997, 10.124], [4.509, 1.667, 8.939], [1.975, 0.867, 4.304], [10.483, 5.452, 6.604], [10.925, 7.872, 9.094], [8.584, 6.655, 2.157], [8.358, 2.122, 1.548], [5.09, 4.515, 5.034], [6.83, 8.305, 0.994], [10.462, 8.48, 0.643], [8.865, 9.444, 9.739], [7.172, 10.658, 1.44], [4.203, 7.833, 6.163], [6.895, 10.765, 8.982], [6.44, 5.814, 0.729], [1.103, 10.449, 2.217], [1.509, 3.474, 5.562], [4.341, 10.223, 7.898], [6.31, 2.211, 4.269], [9.322, 0.868, 8.563], [5.006, 3.836, 7.583], [2.006, 4.813, 2.19], [1.997, 6.499, 5.427], [1.467, 3.611, 10.574], [6.359, 1.105, 6.664], [3.847, 4.305, 9.773], [6.97, 5.521, 9.063], [10.044, 2.421, 10.458]], "Si": [[4.849, 3.222, 9.08], [10.246, 9.555, 6.544], [6.58, 9.35, 2.314], [7.538, 4.141, 9.698], [2.457, 6.204, 1.454], [2.234, 4.733, 9.778], [2.445, 2.127, 5.341], [9.755, 2.396, 8.871], [7.637, 6.879, 0.809], [2.789, 7.829, 5.421], [8.545, 0.529, 1.779], [5.911, 4.428, 6.419], [9.607, 0.729, 4.449], [9.474, 6.656, 6.266], [7.813, 7.057, 3.567], [1.12, 0.964, 2.917], [9.338, 3.163, 0.756], [8.43, 10.525, 8.587], [5.076, 3.237, 3.967], [9.748, 8.16, 10.213], [7.16, 2.042, 5.661], [6.868, 6.683, 7.956], [1.153, 9.021, 8.847]]}}, "structure_relaxed_by_dft": {"cubic_cell_side_angstrom": 10.947, "positions_angstrom": {"Al": [[5.464, 5.513, 2.164], [4.258, 8.505, 7.816], [1.166, 3.538, 1.321], [0.68, 4.098, 7.016], [0.248, 10.063, 0.698], [5.516, 0.485, 8.044]], "Li": [[6.95, 9.774, 10.629], [1.771, 4.947, 4.209], [1.2, 6.613, 7.402], [1.741, 10.681, 5.887], [5.322, 6.614, 5.059], [3.924, 10.364, 3.949], [2.94, 0.717, 8.331], [10.648, 7.025, 1.864], [4.699, 6.017, 10.643], [1.811, 8.897, 2.951]], "O": [[7.244, 3.595, 6.214], [1.555, 7.374, 2.055], [7.566, 8.624, 3.465], [10.938, 2.786, 7.879], [2.627, 1.286, 6.659], [5.114, 9.534, 2.865], [10.426, 3.849, 1.671], [8.596, 0.108, 3.36], [4.057, 6.382, 1.644], [0.574, 9.835, 7.497], [1.709, 2.014, 1.889], [8.373, 7.006, 7.44], [2.324, 6.099, 10.71], [1.715, 4.977, 8.233], [6.349, 6.316, 3.482], [8.749, 9.781, 7.148], [8.631, 6.966, 10.465], [8.493, 3.389, 8.609], [10.433, 10.543, 5.277], [9.771, 0.079, 0.915], [8.676, 6.515, 4.82], [2.418, 9.174, 4.732], [6.213, 3.24, 9.923], [2.483, 8.214, 8.277], [8.371, 4.305, 0.091], [8.707, 1.616, 5.454], [10.653, 1.531, 3.534], [10.38, 7.988, 6.097], [3.722, 2.496, 4.387], [5.14, 3.857, 2.501], [5.762, 7.752, 8.46], [6.21, 6.003, 6.601], [1.192, 9.968, 10.108], [4.485, 1.662, 8.92], [1.964, 0.865, 4.301], [10.483, 5.441, 6.603], [10.898, 7.842, 9.064], [8.577, 6.622, 2.137], [8.328, 2.12, 1.551], [5.069, 4.501, 5.014], [6.821, 8.278, 0.993], [10.426, 8.458, 0.638], [8.837, 9.422, 9.71], [7.143, 10.63, 1.446], [4.198, 7.815, 6.156], [6.875, 10.768, 8.965], [6.414, 5.794, 0.706], [1.097, 10.439, 2.208], [1.529, 3.47, 5.548], [4.324, 10.199, 7.887], [6.328, 2.218, 4.256], [9.325, 0.861, 8.549], [4.987, 3.834, 7.567], [1.999, 4.825, 2.183], [1.988, 6.483, 5.408], [1.453, 3.636, 10.56], [6.347, 1.117, 6.657], [3.851, 4.302, 9.764], [6.95, 5.496, 9.034], [10.03, 2.411, 10.453]], "Si": [[4.843, 3.213, 9.065], [10.22, 9.537, 6.526], [6.56, 9.315, 2.317], [7.533, 4.128, 9.673], [2.455, 6.216, 1.451], [2.242, 4.741, 9.758], [2.453, 2.115, 5.334], [9.76, 2.387, 8.859], [7.62, 6.849, 0.792], [2.782, 7.815, 5.417], [8.512, 0.524, 1.78], [5.891, 4.432, 6.404], [9.591, 0.734, 4.443], [9.461, 6.634, 6.256], [7.809, 7.019, 3.555], [1.119, 0.97, 2.91], [9.317, 3.159, 0.766], [8.408, 10.512, 8.565], [5.075, 3.219, 3.949], [9.718, 8.138, 10.182], [7.159, 2.053, 5.66], [6.856, 6.673, 7.943], [1.148, 8.992, 8.829]]}}, "run_times": ["melt and quench on the learned potential PET-MAD-S 1.6 (with VASP's single points, to correct its pressure), 6 runs (98 to 102 atoms): 2,990 to 7,103 s each on 4 vCPUs (AMD EPYC, Intel Xeon).", "r²SCAN+rVV10 relaxation in VASP, 6 runs (98 to 102 atoms): 203 to 361 s each on 16 vCPUs (AMD EPYC, Intel Xeon).", "r²SCAN response to a field in VASP, 4 runs (98 to 102 atoms): 625 to 1,299 s each on 16 vCPUs (AMD EPYC, Intel Xeon).", "r²SCAN+rVV10 force constants in VASP, 4 runs (98 to 102 atoms): 407 to 617 s each on 16 vCPUs (AMD EPYC, Intel Xeon).", "r²SCAN+rVV10 elastic constants in VASP, 6 runs (98 to 102 atoms): 549 to 1,214 s each on 16 vCPUs (AMD EPYC, Intel Xeon).", "HSE06 levels in VASP, 4 runs (98 to 102 atoms): 110 to 142 s each on 16 vCPUs (AMD EPYC, Intel Xeon).", "r²SCAN optical spectrum in VASP, 4 runs (98 to 102 atoms): 435 to 763 s each on 16 vCPUs (AMD EPYC, Intel Xeon).", "r²SCAN response to a field in VASP (again, by damped steps, as the Born charges had missed their sum rule) (99 atoms): 1,650 s on 16 vCPUs (AMD EPYC)."]}